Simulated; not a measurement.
{"formula": "Ho3NSe3", "space_group": "C2/c", "property": "elastic stiffness", "method": {"name": "r²SCAN, from the stresses under strains of about 1% with the atoms relaxed, at 0 K", "program": "our DFT code", "known_error": "In our tests of r²SCAN on semiconductors and insulators without moments, the bulk modulus was typically 6% from the measured one (167 crystals), and the shear modulus 4%, mostly too high (57)."}, "notes": ["The constants are the independent ones, in Voigt's notation, with x along a and y in the plane of a and b.", "The first three moduli are a polycrystal's, as Hill's means of Reuss's and Voigt's bounds, and they give the sound speeds and the Debye temperature. The hydrostatic bulk modulus is a single crystal's, in the limit of zero pressure. The minimum conductivity is Cahill's estimate of what vibrations alone would carry in the same solid fully disordered, at high temperature, and isn't the crystal's.", "An elastically stable crystal can still have unstable vibrations.", "With 4f held in the core, any softening from those electrons' order or their response to a strain is left out. In our tests on 19 such crystals of trivalent lanthanides, eight of them elements, the bulk modulus was typically 4% from the measured one.", "The remaining notes are on the crystal's structure and ground state.", "Ho is calculated as trivalent, with its 4f electrons held in the core, so their moment and levels are left out. Its PAW file is pslibrary's, regenerated with an added f projector that was set by agreement with VASP.", "The gap in r²SCAN is typically 20 to 30% too narrow, by our tests."], "caution": "The crystal's structure or ground state is in some doubt; see the notes after the results.", "structure": {"cell": {"a": 11.512, "b": 10.091, "c": 12.498, "beta": 112.93}, "sites": [["Ho", "8f", 0.0747, 0.1378, 0.1229], ["Ho", "8f", 0.1809, 0.159, 0.8828], ["Ho", "8f", 0.1807, 0.428, 0.3871], ["N", "8f", 0.2426, 0.1328, 0.0761], ["Se", "8f", 0.0722, 0.1451, 0.627], ["Se", "8f", 0.0802, 0.414, 0.1409], ["Se", "8f", 0.1739, 0.1327, 0.3721]], "relaxed_in": "r²SCAN", "starting_structure": "a calculated one from the Materials Project"}, "values": {"bulk_modulus_GPa": 69.0, "shear_modulus_GPa": 38.3, "young_modulus_GPa": 97.1, "poisson_ratio": 0.27, "elastically_stable": true, "elastic_constants_GPa": {"C11": 145, "C12": 47.2, "C13": 30.1, "C22": 112, "C23": 32.7, "C33": 149, "C44": 32.4, "C55": 27.8, "C66": 40.4, "C15": -3.2, "C25": 4.3, "C35": 4.0, "C46": -0.6}, "density_g_per_cm3": 7.41, "hydrostatic_bulk_modulus_GPa": 68.6, "bulk_modulus_bounds_GPa": [68.6, 69.4], "shear_modulus_bounds_GPa": [36.9, 39.8], "universal_anisotropy_index": 0.4, "bulk_over_shear_modulus": 1.8, "young_moduli_along_x_y_z_GPa": [122, 91.8, 136], "linear_compressibilities_along_x_y_z_per_TPa": [3.98, 5.96, 4.64], "longitudinal_sound_speed_km_per_s": 4.03, "transverse_sound_speed_km_per_s": 2.28, "mean_sound_speed_km_per_s": 2.53, "debye_temperature_K": 262, "minimum_lattice_thermal_conductivity_W_per_m_K": 0.58}, "ground_state": {"method": "r²SCAN", "program": "our DFT code", "energy_above_hull_meV_per_atom": 0, "magnetic_order_without_4f_moments": "none"}, "notes_on_the_results": {"notes": ["The remaining notes are on the crystal's structure and ground state.", "Learned potentials relaxed some other structures of this formula and put them higher, and DFT didn't calculate them, so one may still be lower."]}, "run_times": {"this_property": ["Our DFT code, r²SCAN relaxation in a fixed cell for the elastic constants, 9 runs (28 atoms, 32 k-points): from 41 s (4 steps) to 2.5 min (5 steps) on 16 vCPUs, summing to 14 min."]}}